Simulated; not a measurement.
{"formula": "W2MoS6", "space_group": "P-6m2", "property": "orbital make-up of the electronic states", "method": {"name": "r²SCAN+rVV10, with Löwdin's projections of the states", "program": "our DFT code", "known_error": "In our tests on 61 crystals, our DFT code and VASP agreed within 0.05 eV on a centre and 1 point on a share nine times in ten, but another choice of orbitals often changes a share by 10 to 60% of itself, and typically moves a centre by 0.1 eV, or by 0.3 for an early metal's d and 0.7 for a metal's p."}, "notes": ["Our DFT code projects the states on free atoms' orbitals, made orthogonal by Löwdin's method, and our own script averages over energy, so counts and shares are approximate.", "A shell's centre is the mean energy of the middle 80% of its filled states, over all its element's atoms, and its marks are the means around their 10% and 90% points. Its count includes its share of the bonds, so a formally empty shell has one too.", "Energies are from the valence-band top, and states are counted down to −17 eV. A shell may have gaps between its marks, so its centre is a mean and needn't be a level. Weight in a distant band can pull a mark far out, and the centre too.", "The shares of the highest filled and the lowest empty state are means over any states that are degenerate with them. Those within 0.3 eV can differ, since a flatter band nearby can outweigh that state.", "The rest of the states lies in shells that aren't named, such as most elements' outer s, or in no orbital, as between the atoms. Most metals' empty p shells aren't projected on, so their neighbours' counts and shares take in part of that weight.", "These states are calculated without spin–orbit coupling, which would split W 5d."], "caution": "The crystal's structure or ground state is in some doubt; see the notes after the results.", "structure": {"cell": {"a": 3.17, "c": 19.293}, "sites": [["W", "2g", 0, 0, 0.3231], ["Mo", "1c", "1/3", "2/3", 0], ["S", "2g", 0, 0, 0.0807], ["S", "2h", "1/3", "2/3", 0.2421], ["S", "2h", "1/3", "2/3", 0.404]], "relaxed_in": "r²SCAN+rVV10", "starting_structure": "a calculated one from the Alexandria database"}, "values": {"filled_shells": {"W 5d": {"electrons_per_atom": 4.9, "centre_eV": null, "lower_mark_eV": null, "upper_mark_eV": -1.1}, "Mo 4d": {"electrons_per_atom": 5.1, "centre_eV": -3.73, "lower_mark_eV": null, "upper_mark_eV": -1.3}, "S 3p": {"electrons_per_atom": 4.3, "centre_eV": -4.05, "lower_mark_eV": -6.5, "upper_mark_eV": -1.9}}, "shares_within_0.3_eV_of_the_valence_band_top_percent": {"W 5d": 42, "S 3p": 35, "Mo 4d": 17, "the rest": 6}, "shares_within_0.3_eV_of_the_conduction_band_bottom_percent": {"Mo 4d": 52, "S 3p": 30, "W 5d": 11, "the rest": 7}, "shares_of_the_highest_filled_state_percent": {"W 5d": 40, "S 3p": 34, "Mo 4d": 20, "the rest": 6}, "shares_of_the_lowest_empty_state_percent": {"Mo 4d": 80, "S 3p": 13, "the rest": 7}}, "ground_state": {"method": "r²SCAN+rVV10", "program": "our DFT code", "energy_above_hull_meV_per_atom": 8, "magnetic_order": "none"}, "notes_on_the_results": {"notes": ["Part of W 5d lies far down, among the s bands, which pull its lower mark down to −9.6 eV, and can pull its centre too, which comes out at −3.86 eV, so neither is given as a value.", "Part of Mo 4d lies far down, among the s bands, which pull its lower mark down to −9.0 eV, so that isn't given as a value.", "The remaining notes are on the crystal's structure and ground state.", "The crystal's relaxation moved far from the starting structure.", "At its size, the gap in r²SCAN+rVV10 is typically 20 to 40% too narrow, by our tests, and can be under half the real one."]}, "run_times": {"this_property": ["Our DFT code, r²SCAN+rVV10 single point with density of states (9 atoms, 243 k-points, 1,200-point k-mesh for the density of states): 13 s on 16 vCPUs (AMD EPYC)."]}}